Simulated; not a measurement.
{"property": "core-level binding energies and their shifts (XPS)", "surface": "bare Si(111), with adatoms and rest atoms (2×2)", "species": "AcOH (acetic acid), adsorbed whole. 1 of its O is bonded to 1 Si of the surface; 1 of its C is bonded to 1 Si of the surface. Within the slab 1 Si–Si bond opened.", "structure_from": "r²SCAN+rVV10 in our DFT code relaxed it, after a search with a learned potential. It's the lowest structure found in which the adsorbate stays whole, but the search also met a lower product of a reaction. In that functional it lies at -1.09 eV from the clean slab and the free adsorbate.", "series": ["Core levels after adsorption of AcOH on Si(111), changing how the surface is ended"], "slab": "The slab was cut from the bulk crystal, with 3 bilayers, adatoms on T4 sites and an H-capped back. The lowest bilayer and its H are held. Here its cell has 75 Si, 16 H, 2 C and 2 O in all, on 1.54 nm², which makes 0.65 of the added species per nm². The (2×2) pattern is a model of the real face's larger 7×7 reconstruction.", "definition": "A binding energy is the energy that takes one electron out of that atom's core shell, with the other electrons relaxed and the nuclei held, as in the main line of an X-ray photoelectron spectrum (XPS). It counts from the clean face's vacuum level, with the substrate's own lines held where they are on the clean face, as spectra are aligned in practice. A measured spectrum counts from the sample's Fermi level, and so lies several eV lower, so it's the distances between the lines here, the substrate's included, that compare with one. A shift is this line less the other, so that a positive one is a higher binding energy. Its initial-state part is the change in the depth of the shell's Kohn–Sham level without a hole, and its final-state part is the rest, which is negative where the hole is better screened. Satellites, multiplets and vibrations are left out.", "method": "Plane-wave PAW DFT in VASP 6.6.1, in r²SCAN, HSE06 and PBEsol, all on that one structure, with a cutoff of 450 eV, real-space projectors, Gaussian smearing of 0.05 eV, a shifted 2×2 mesh, and the Coulomb kernel cut off across the vacuum. The PAW files are Si_GW, H, C and O. Each energy is the difference of two self-consistent total energies, with and without the hole (ΔSCF). The hole is spherical and has no spin, and the rest of the core is frozen. The runs have no spin. The electron leaves the slab. Our own classical correction turns the thin slab, with a hole in every cell, into a thick solid with one hole. It treats the hole as a charge in a layered dielectric (after Komsa and Pasquarello, Phys. Rev. Lett. 110, 095505, 2013), whose permittivity is the slab's own answer to a field in r²SCAN. With a hole the bands' fillings are held, with few or no empty bands, so VASP's warnings of too few bands and of their order are expected. The energy is minimised until a step gains under 3 meV, or for at most 16 steps (twice, if those still gain over 30), in PBEsol from the ground state's orbitals, and then in each other functional from the last one's. That aims at the state which grows out of the ground state, though where the hole pulls an empty level down, electrons can drift into it. HSE06 took one point of that mesh, plus r²SCAN's change from there to the whole mesh. Charges are Bader's, from critic2, and count the hole's own. They're only a rough guide to a shift, since a hole makes its atom's basin swell, and the border between two atoms of one element moves easily. So a species' gain of Bader electrons overstates what the hole draws from the slab, most of all where its atom is bonded to the surface. A bond here is a distance within about 0.4 Å of the sum of two covalent radii.", "scale": "The calculation gives only differences, so each functional is made to match one measured line of each element, which no shift depends on: O 1s at 539.9 eV in H2O gas (as given by Ozaki et al., 2016); C 1s at 290.84 eV in CH4 gas (as given by Wang and Chong, 2025); Si 2p3/2 at 107.1 eV in SiH4 gas (our estimate from the 107.3 eV that Ozaki et al., 2016 give for Si 2p, which we take for the doublet's centre).", "known_errors": "Our lab check was on bare and ended faces of Si, Ge, diamond and SiC, small organic molecules on Si and Ge, and bare III–V faces. r²SCAN missed 31 measured shifts between two lines of one element in one sample by 0.12 eV on average, or 25% of their mean size (HSE06 by 0.12 eV and PBEsol by 0.14 eV), and by 0.6 at most, and had the right sign in 24 of the 25 of 0.2 eV or more. It missed 6 distances between lines of unlike elements by 0.17 eV on average, or 0.06% (HSE06 by 0.16 eV and PBEsol by 0.24 eV), and by 0.3 at most. In a change of those from one species or surface to another it missed by 0.23 eV, or 25% of the changes' mean size. That met our own marks. On the molecules by which we chose the PAW files, r²SCAN's shifts differed on average from those of all-electron PySCF, whose whole core relaxes, by 0.03 eV for O (2%; 8 molecules; 0.05 eV in the final-state part alone), 0.05 eV for C (1%; 10 molecules; 0.03 eV in the final-state part alone) and 0.18 eV for Si (7%; 6 molecules; 0.11 eV in the final-state part alone). In tests on a few insulators and semiconductors, a line moved by 0.03 eV on average and 0.16 at most with the holes twice as far apart, at the same coverage (21 holes, in PBEsol); by 0.03 eV on average and 0.10 at most with a thicker slab (9 holes, in PBEsol); by 0.01 eV on average and 0.08 at most with a finer k-mesh (15 holes, in PBEsol); by 0.03 eV on average and 0.13 at most with a cutoff of 600 eV and exact projectors (9 holes, in r²SCAN). No shift of a surface species from a free molecule was checked against measurements, and such a one also has the error of the face's vacuum level. The lines are for this coverage, and include the field of the species in the other cells. In three PBEsol tests outside metals, a quarter of the coverage moved a line by 0.14 to 0.37 eV, or 14 to 27% of the species' change to the vacuum level. A line also depends on its structure: bonds 0.02 Å shorter moved one molecule's Hf 4f by 0.22 eV.", "substrate": {"about": "Its own lines are of a hole on one atom near the clean slab's middle, which is only 4 Å under its outermost atoms, moved by their initial-state shifts to the mean of that element's atoms there.", "binding_energy_eV": {"Si 2p3/2": {"r²SCAN": 104.08, "HSE06": 104.1, "PBEsol": 104.23}}, "electronic_permittivity_in_the_slab's_middle_in_r²SCAN": 15.2, "change_of_the_vacuum_level_from_the_clean_face's_in_r²SCAN_eV": -0.34}, "lines": [{"line": "O 1s", "atom": "O1", "which_is": "O in AcOH, bonded to C, and to Si of the surface", "atoms_like_it_with_itself": 1, "bond_lengths_ang": {"C": [1.43], "surface Si": [1.66]}, "height_over_the_clean_face's_outermost_heavy_atom_ang": 1.0, "binding_energy_eV": {"r²SCAN": 536.16, "HSE06": 536.08, "PBEsol": 536.26}, "shifts": [{"from": "free AcOH's O bonded to C", "eV": {"HSE06": -2.12, "PBEsol": -2.0}, "initial-state_part_in_r²SCAN_eV": 1.12, "final-state_part_in_r²SCAN_eV": -3.14}], "in_r²SCAN": {"bader_charge_without_and_with_the_hole_e": [-1.39, -0.83], "species'_gain_of_bader_electrons_with_the_hole": 0.34, "correction_for_the_hole's_images_already_included_eV": 1.91}}, {"line": "C 1s", "atom": "C2", "which_is": "C in AcOH, bonded to 2 O and C, and to Si of the surface", "atoms_like_it_with_itself": 1, "bond_lengths_ang": {"O": [1.41, 1.43], "C": [1.51], "surface Si": [1.97]}, "height_over_the_clean_face's_outermost_heavy_atom_ang": 0.8, "binding_energy_eV": {"r²SCAN": 291.95, "HSE06": 292.03, "PBEsol": 291.97}, "shifts": [{"from": "free AcOH's C bonded to 2 O and C", "eV": {"r²SCAN": -3.31, "HSE06": -3.44, "PBEsol": -3.2}, "initial-state_part_in_r²SCAN_eV": 0.07, "final-state_part_in_r²SCAN_eV": -3.38}], "in_r²SCAN": {"bader_charge_without_and_with_the_hole_e": [0.48, -0.26], "species'_gain_of_bader_electrons_with_the_hole": 0.42, "correction_for_the_hole's_images_already_included_eV": 1.94}}, {"line": "O 1s", "atom": "O3", "which_is": "O in AcOH, bonded to H and C", "atoms_like_it_with_itself": 1, "bond_lengths_ang": {"H": [0.97], "C": [1.41]}, "height_over_the_clean_face's_outermost_heavy_atom_ang": 1.1, "binding_energy_eV": {"r²SCAN": 537.69, "HSE06": 537.65, "PBEsol": 537.69}, "shifts": [{"from": "free AcOH's O bonded to H and C", "eV": {"r²SCAN": -2.45, "HSE06": -2.5, "PBEsol": -2.45}, "initial-state_part_in_r²SCAN_eV": -0.21, "final-state_part_in_r²SCAN_eV": -2.24}], "in_r²SCAN": {"bader_charge_without_and_with_the_hole_e": [-1.21, -0.77], "species'_gain_of_bader_electrons_with_the_hole": 0.27, "correction_for_the_hole's_images_already_included_eV": 2.05}}, {"line": "C 1s", "atom": "C4", "which_is": "C in AcOH, bonded to 3 H and C", "atoms_like_it_with_itself": 1, "bond_lengths_ang": {"H": [1.09, 1.09, 1.1], "C": [1.51]}, "height_over_the_clean_face's_outermost_heavy_atom_ang": 1.7, "binding_energy_eV": {"r²SCAN": 289.66, "HSE06": 289.65, "PBEsol": 289.63}, "shifts": [{"from": "free AcOH's C bonded to 3 H and C", "eV": {"r²SCAN": -1.91, "HSE06": -1.96, "PBEsol": -1.93}, "initial-state_part_in_r²SCAN_eV": 0.18, "final-state_part_in_r²SCAN_eV": -2.09}], "in_r²SCAN": {"bader_charge_without_and_with_the_hole_e": [0.0, -1.13], "species'_gain_of_bader_electrons_with_the_hole": 0.25, "correction_for_the_hole's_images_already_included_eV": 2.14}}, {"line": "Si 2p3/2", "atom": "Si5", "which_is": "surface Si bonded to 3 Si, and to C of the species", "atoms_like_it_with_itself": 1, "bond_lengths_ang": {"Si": [2.33, 2.34, 2.35], "species C": [1.97]}, "height_over_the_clean_face's_outermost_heavy_atom_ang": -1.1, "binding_energy_eV": {"r²SCAN": 104.29, "HSE06": 104.35, "PBEsol": 104.41}, "shifts": [{"from": "the substrate's own line", "eV": {"r²SCAN": 0.22, "HSE06": 0.25, "PBEsol": 0.18}, "initial-state_part_in_r²SCAN_eV": 0.03, "final-state_part_in_r²SCAN_eV": 0.19}], "in_r²SCAN": {"bader_charge_without_and_with_the_hole_e": [0.66, -0.87], "correction_for_the_hole's_images_already_included_eV": 1.77}}, {"line": "Si 2p3/2", "atom": "Si6", "which_is": "surface Si bonded to 2 Si, and to O of the species", "atoms_like_it_with_itself": 1, "bond_lengths_ang": {"Si": [2.41, 2.43], "species O": [1.66]}, "height_over_the_clean_face's_outermost_heavy_atom_ang": 0.3, "binding_energy_eV": {"r²SCAN": 104.65, "HSE06": 104.72, "PBEsol": 104.75}, "shifts": [{"from": "the substrate's own line", "eV": {"r²SCAN": 0.58, "HSE06": 0.62, "PBEsol": 0.52}, "initial-state_part_in_r²SCAN_eV": 0.85, "final-state_part_in_r²SCAN_eV": -0.27}], "in_r²SCAN": {"bader_charge_without_and_with_the_hole_e": [0.88, 0.26], "correction_for_the_hole's_images_already_included_eV": 1.73}}, {"line": "Si 2p3/2", "atom": "Si7", "which_is": "surface Si bonded to 3 Si", "atoms_like_it_with_itself": 1, "bond_lengths_ang": {"Si": [2.33, 2.37, 2.38]}, "height_over_the_clean_face's_outermost_heavy_atom_ang": -1.1, "binding_energy_eV": {"r²SCAN": 103.24, "HSE06": 103.25, "PBEsol": 103.52}, "shifts": [{"from": "the substrate's own line", "eV": {"r²SCAN": -0.83, "HSE06": -0.85, "PBEsol": -0.71}, "initial-state_part_in_r²SCAN_eV": -0.39, "final-state_part_in_r²SCAN_eV": -0.44}], "in_r²SCAN": {"bader_charge_without_and_with_the_hole_e": [0.03, -1.24], "correction_for_the_hole's_images_already_included_eV": 1.75}}], "agreement_of_the_functionals": {"shifts_whose_sign_they_agree_on": 7, "shifts_whose_sign_they_disagree_on": 0, "their_mean_span": "0.11 eV, or 7% of the shifts' mean size"}, "clean_face's_top_atoms'_binding_energies_in_r²SCAN_eV": ["Si bonded to 4 Si, 0.0 Å deep: 104.58", "Si bonded to 3 Si, 0.7 Å deep: 103.16", "Si bonded to 4 Si, 1.3 Å deep: 104.15", "Si bonded to 4 Si, 1.8 Å deep: 104.14"], "structure": {"about": "In Å, with z along the outward normal. The atoms with lines are numbered, and the rest of the species and the slab's nearest atoms follow.", "cell_ang": [[13.315, 0.0, 0.0], [-6.657, 11.531, 0.0], [0.0, 0.0, 23.0]], "atoms": ["O1 0.00 0.00 0.00", "C2 -0.99 1.01 -0.25", "O3 -2.27 0.51 0.07", "C4 -0.63 2.19 0.62", "Si5 -1.06 1.40 -2.18", "Si6 0.59 -1.36 -0.74", "Si7 2.22 -4.27 -2.19", "H -0.61 1.89 1.67", "H -1.36 3.00 0.49", "H 0.37 2.57 0.37", "H -2.31 0.37 1.03", "Si 1.19 -2.48 -3.25", "Si -2.23 -0.45 -3.00", "Si 1.14 1.50 -2.97", "Si -2.17 3.35 -2.86", "Si 1.02 -6.20 -2.86", "Si 4.50 -4.19 -2.86", "Si 2.20 -0.54 -2.34", "Si -0.98 -2.34 -2.30", "Si 1.14 5.34 -1.04", "Si 2.22 3.53 -2.34", "Si -4.52 -0.36 -2.35", "Si -5.53 1.46 -1.04"]}, "run_times": ["the ground state of a slab in VASP, in PBEsol and then r²SCAN, with its answer to a field (95 atoms): 662 s on 16 vCPUs (Intel Xeon).", "the ground state of a slab in VASP, in PBEsol and then r²SCAN and then HSE06 (95 atoms): 1,024 s on 16 vCPUs (AMD EPYC).", "a core hole of a slab in VASP, in PBEsol and then r²SCAN, 7 runs (95 atoms): 356 to 518 s each on 16 vCPUs (AMD EPYC, Intel Xeon).", "a core hole of a slab in VASP, in PBEsol and then r²SCAN and then HSE06, 7 runs (95 atoms): 527 to 882 s each on 16 vCPUs (AMD EPYC, Intel Xeon)."]}